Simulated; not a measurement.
{"formula": "CeCu2Si2", "space_group": "I4/mmm", "property": "a first look at the mean thermal expansion and, from orthorhombic up, each axis's", "method": {"name": "quasi-harmonic phonons in a learned potential, starting from the crystal as relaxed in r²SCAN", "program": "the learned potential PET-OMat", "settings": {"potential": "PET-OMat"}, "run_in": "PET-OMat", "by_quantity": ["bulk modulus: PET-OMat, Reuss's bound at 300 K, on a structure that the potential relaxed and DFT didn't", "Grüneisen parameter: PET-OMat, quasi-harmonic to first order, on a structure that the potential relaxed and DFT didn't, at 300 K", "heat capacity: PET-OMat, quasi-harmonic to first order, at constant pressure, on a structure that the potential relaxed and DFT didn't, at 300 K", "linear thermal expansion: PET-OMat, quasi-harmonic to first order, on a structure that the potential relaxed and DFT didn't, at 300 K; a mean over directions", "mean linear thermal expansion: PET-OMat, quasi-harmonic to first order, on a structure that the potential relaxed and DFT didn't; a mean over directions"], "in_general": "The potential, not DFT, relaxes the crystal, whose phonons are calculated with it pulled and pushed. Grüneisen's relation gives the expansion, at the volume of 0 K. A potential's phonons can change erratically with strain. Which axis expands most is often wrong. The potential gives the forces and stresses. Our own scripts relax the crystal and take its compliance and force constants by finite differences, phonopy interpolates those, and the scripts sum over the modes.", "caveats": ["This first-order formula was chosen here over the full quasi-harmonic one because it matched measured expansions better, and this crystal may have been among those compared."]}, "caution": "Some of these results are doubtful; see the notes after them.", "structure": {"cell": {"a": 4.065, "c": 9.925}, "sites": [["Ce", "2a", 0, 0, 0], ["Cu", "4d", 0, 0.5, 0.25], ["Si", "4e", 0, 0, 0.3789]], "relaxed_in": "r²SCAN", "starting_structure": "a measured one from the Crystallography Open Database"}, "values": {"mean_linear_thermal_expansion_at_300_K_by_a_learned_potential_in_10⁻⁶/K": 14.1, "mean_linear_thermal_expansion_from_300_to_1000_K_by_a_learned_potential_in_10⁻⁶/K": 15.0, "mean_Grüneisen_parameter_at_300_K_by_a_learned_potential": 1.89, "thermal_pressure_coefficient_at_300_K_by_a_learned_potential_in_MPa/K": 4.36, "Reuss_bulk_modulus_at_300_K_by_a_learned_potential_in_GPa": "94.4 (and 109.2 at 0 K without vibrations)", "heat_capacity_at_constant_pressure_at_300_K_by_a_learned_potential_in_J/(K·mol_of_atoms)": 23.4, "thermal_expansion_along_a_at_300_K_by_a_learned_potential_in_10⁻⁶/K": 16.0, "thermal_expansion_along_b_at_300_K_by_a_learned_potential_in_10⁻⁶/K": 16.0, "thermal_expansion_along_c_at_300_K_by_a_learned_potential_in_10⁻⁶/K": 10.4}, "notes_on_the_results": {"notes": ["Thermal expansion, quasi-harmonic to first order, in the learned potential PET-OMat, which learned PBE. The potential itself relaxed the crystal, to 16.33 Å³ per atom, and every value here is for that structure, which DFT didn't relax. The phonons are on a dense mesh, with the crystal pulled and pushed a little. The axes are those of its cell in I4/mmm, with a = 4.06 and c = 9.89 Å. The values along them are very unsure: the length of our pulls alone can part two equivalent directions by 10 × 10⁻⁶/K, as it did when hcp Zr was treated as orthorhombic. It leaves out electrons, spins, defects, melting and other changes of phase, and any anharmonicity beyond the modes' shift with strain. PET-OMat takes no spins as input, and learned mostly from parallel ones.", "At 300 K the mean linear coefficient is 14.1 × 10⁻⁶/K: 16.0 across c and 10.4 along c. The mean coefficient is 8.9 at 100 K, 12.9 at 200 K, 14.7 at 400 K, 14.9 at 500 K, 15.1 at 700 K and 15.3 at 1000 K, and averages 15.0 from 300 to 1000 K. The modes and the stiffness are kept as at 0 K, so a real crystal's coefficient usually rises further when hot.", "At 300 K the coefficient is the mean Grüneisen parameter, 1.89, times the heat capacity, 2.31 J/(K cm³), over three times the bulk modulus, 102.9 GPa by Reuss's bound, all at the volume that zero-point motion gives at 0 K. The first two multiply to the thermal pressure coefficient, by which the pressure rises at fixed volume: 4.36 MPa/K.", "The lowest third of the modes, at 101 cm⁻¹ on average and with 51% of their kinetic energy on Cu, have a Grüneisen parameter of 1.86, and add 5.0 × 10⁻⁶/K to the mean coefficient. For the middle third (165 cm⁻¹, 59% on Cu) those are 2.02 and 5.2, and for the highest (321 cm⁻¹, 89% on Si) 1.77 and 4.0.", "If the cell were held, the thermal pressure would grow by 4.52 across c and 4.06 along c, in MPa/K. The compliances that turn that into strain, at the volume of 0 K, are S₁₁ + S₁₂ = 6.33, S₁₃ = −3.11 and S₃₃ = 9.51 per TPa.", "Zero-point motion changes the static crystal's volume by +0.62%, and warming to 300 K by a further +0.87%. That takes the bulk modulus from the static crystal's 109.2 GPa to 94.4. The heat capacity at 300 K is 22.9 J/(K·mol of atoms) at constant volume, and 23.4 at constant pressure."], "on_the_method": {"caveats": ["The phonons are on a dense mesh, with the crystal pulled and pushed a little. The axes are those of its cell in I4/mmm, with a = 4.06 and c = 9.89 Å. The values along them are very unsure: the length of our pulls alone can part two equivalent directions by 10 × 10⁻⁶/K, as it did when hcp Zr was treated as orthorhombic. It leaves out electrons, spins, defects, melting and other changes of phase, and any anharmonicity beyond the modes' shift with strain."]}}, "run_times": {"this_calculation": ["The learned potential PET-OMat, relaxation (5 atoms): 8 s on 4 vCPUs (Intel Xeon).", "The learned potential PET-OMat, relaxation, and quasi-harmonic phonons in supercells (5-atom unit cell): 42 s on 4 vCPUs (Intel Xeon).", "Together these used 3.3 vCPU-minutes."]}}